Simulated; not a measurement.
{"formula": "Er2S3", "space_group": "P2_1/m", "property": "relaxed structure and formation energy", "method": {"name": "r²SCAN", "program": "our DFT code", "known_error": "On compounds of trivalent lanthanides with 4f in the core in our tests, it missed measured volumes by 1.5% and five formation enthalpies by 0.1 eV per atom on average. Its competing phases and elements may have used any of our builds. Put on one zero, their energies agreed within 0.13 meV per atom in nine of ten, but about one magnetic run in fifty ended in another state."}, "notes": ["A learned potential took the relaxation's first steps, and DFT finished it. No distortion of lower symmetry was looked for, except any that an order of spins or orbitals brings, so the crystal may be unstable against one.", "The hull is built from a list of measured and predicted phases of these elements, in the same method. Most of those were relaxed by a learned potential and then loosely by DFT, which in a few left the potential's cell as it was.", "A label such as Er1 counts that element's sites, in the structure's order.", "The formation energy is relative to hcp Er (taken without spin, though weak 5d moments would lower that metal by about 20 meV per atom in r²SCAN with 4f frozen) and orthorhombic S₈.", "The relaxed crystal is itself among the listed phases, one from the Materials Project.", "Er is calculated as trivalent, with its 4f electrons held in the core, so their moment and levels are left out. Its PAW file is pslibrary's, regenerated with an added f projector that was set by agreement with VASP.", "Holding 4f in the core leaves false steps in formation energy from one lanthanide to the next. The energy above the hull mostly cancels these steps. A frozen 4f shell overstates the lanthanides' contraction. In our r²SCAN tests against measured cells, insulators' volumes were typically 2% too large with Pr or Nd and 1 to 2% too small with Dy to Tm, against 0.5% too large with Y, La or Lu.", "The gap in r²SCAN is typically 20 to 30% too narrow, by our tests."], "values": {"formation_energy_eV_per_atom": -2.39, "energy_above_hull_meV_per_atom": 17, "band_gap_eV": 1.48, "gap_is_direct": true, "least_direct_gap_eV": 1.48, "density_g_per_cm3": 6.38, "volume_Å3_per_atom": 22.42, "magnetic_order_without_4f_moments": "none", "dimensions_of_bonding": 3, "is_polar": false, "nearest_neighbours_Å": {"Er–S": 2.63}, "neighbours": {"Er1": "8 S at 2.77 to 2.98 Å", "Er2 and Er3": "6 S at 2.63 to 2.74 Å [ErS₆ octahedron, angles 82 to 99°]", "Er4": "7 S at 2.66 to 2.91 Å", "S1, S4 and S6": "5 Er at 2.70 to 2.98 Å", "S2, S3 and S5": "4 Er at 2.63 to 2.88 Å"}, "shortest_distances_of_other_pairs_Å": {"Er–Er": 3.82}, "lowest_mixture_of_other_formulas": [{"formula": "Er15S22", "space_group": "C2/m", "share_of_atoms": 0.925, "formation_energy_eV_per_atom": -2.39, "structure_is_by_analogy": true}, {"formula": "ErS2", "space_group": "C2/m", "share_of_atoms": 0.075, "formation_energy_eV_per_atom": -1.998, "structure_is_from": "OQMD"}], "energy_above_that_mixture_meV_per_atom": -29}, "measured": ["Measured on Er2S3 (monoclinic, P21/m): band gap 2.58 eV (single crystal).", "Measured on Er2S3 (monoclinic, P21/m): density 6.07 g/cm³ (298 K).", "Measured on Er2S3 (monoclinic, P21/m): density 6.21 g/cm³."], "structure": {"cell": {"a": 10.905, "b": 3.892, "c": 11.163, "beta": 108.82}, "sites": [["Er", "2e", 0.0439, 0.25, 0.1902], ["Er", "2e", 0.161, 0.25, 0.5836], ["Er", "2e", 0.4324, 0.25, 0.3317], ["Er", "2e", 0.6825, 0.25, 0.0032], ["S", "2e", 0.1104, 0.25, 0.9625], ["S", "2e", 0.3979, 0.25, 0.5634], ["S", "2e", 0.4772, 0.25, 0.1132], ["S", "2e", 0.7456, 0.25, 0.7768], ["S", "2e", 0.8088, 0.25, 0.2507], ["S", "2e", 0.9187, 0.25, 0.5983]], "relaxed_in": "r²SCAN", "before_relaxation": {"source": "a calculated one from the Materials Project", "space_group": "P2_1/m", "cell": {"a": 10.903, "b": 3.891, "c": 11.16, "beta": 108.86}, "sites": [["Er", "2e", 0.0435, 0.25, 0.19], ["Er", "2e", 0.161, 0.25, 0.5837], ["Er", "2e", 0.4325, 0.25, 0.3317], ["Er", "2e", 0.6822, 0.25, 0.0032], ["S", "2e", 0.1104, 0.25, 0.9624], ["S", "2e", 0.3978, 0.25, 0.5633], ["S", "2e", 0.4772, 0.25, 0.1133], ["S", "2e", 0.7456, 0.25, 0.777], ["S", "2e", 0.8087, 0.25, 0.2506], ["S", "2e", 0.9187, 0.25, 0.5982]]}}, "notes_on_the_results": {"notes": ["Through its 6 to 8 S, each Er shares faces with 0 to 3 Er, edges with 7 to 8 Er, and corners with 5 to 7 Er.", "The crystal lies 17 meV per atom above another structure of this formula, one built by analogy with a form of Tm₂S₃, in space group Ia-3. That structure has a formation energy of −2.407 eV per atom and 24.7 Å³ per atom, and is listed with 40 atoms in its primitive cell. On its own mesh of k-points, that structure's gap is 2.6 eV in r²SCAN.", "No moments survive from a start with parallel spins.", "The band gap is direct, at Γ."]}, "run_times": {"relaxation_and_ground_state": ["The learned potential PET-OMat, first guess at the structure, which DFT may not use (20 atoms): 12 s on 4 vCPUs (AMD EPYC).", "Our DFT code, r²SCAN single point (20 atoms, 24 k-points, spin-polarised): 27 s on 4 vCPUs (AMD EPYC).", "Our DFT code, r²SCAN single point (20 atoms, 90 k-points): 9 s on 16 vCPUs (AMD EPYC).", "Our DFT code, r²SCAN relaxation (20 atoms, 24 k-points, 6 steps): 15 s on 16 vCPUs (AMD EPYC).", "Our DFT code, r²SCAN single point with band energies (20 atoms, 24 k-points, bands at 57 k-points): 14 s on 16 vCPUs (AMD EPYC).", "Our DFT code, r²SCAN single point with band energies (20 atoms, 24 k-points, bands at 5 k-points): 14 s on 4 vCPUs (AMD EPYC).", "Together these used 14 vCPU-minutes."]}}